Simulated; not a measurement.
{"formula": "Zr6RhSe2", "space_group": "P-62m", "property": "electric field gradients and quadrupole couplings", "method": {"name": "r²SCAN", "program": "dft", "known_error": "In our tests on 74 crystals, 83 quadrupole couplings of various elements lay typically 10% from the measured ones, and within 25% four times in five, though small ones can be far off."}, "notes": ["The gradients are for atoms at rest. Vzz is the tensor's principal value of largest size. A coupling is the size of eQVzz/h, for the isotope's tabulated quadrupole moment Q (Stone, IAEA, INDC(NDS)-0833, 2021). A site's number counts its element's sites in the structure's order."], "caution": "Some of these results are doubtful; see the notes after them.", "values": {"sites": {"Zr1": {"Vzz_1e21_V_per_m2": -10.2, "asymmetry": 0.49, "Vzz_axis": "at right angles to c (towards a neighbouring Rh)", "isotope": "91Zr", "quadrupole_coupling_size_MHz": 43.6, "highest_NQR_line_MHz": 12.5}, "Zr2": {"Vzz_1e21_V_per_m2": -8.9, "asymmetry": 0.21, "Vzz_axis": "along c", "isotope": "91Zr", "quadrupole_coupling_size_MHz": 37.9, "highest_NQR_line_MHz": 11.3}, "Rh": {"Vzz_1e21_V_per_m2": 14.3, "asymmetry": 0.0}, "Se": {"Vzz_1e21_V_per_m2": -4.89, "asymmetry": 0.0}}}, "structure": {"cell": {"a": 7.562, "c": 3.625}, "sites": [["Zr", "3f", 0.4161, 0, 0], ["Zr", "3g", 0.746, 0, 0.5], ["Rh", "1a", 0, 0, 0], ["Se", "2d", "1/3", "2/3", 0.5]], "relaxed_in": "r²SCAN", "starting_structure": "a calculated one from the Alexandria database"}, "ground_state": {"method": "r²SCAN", "program": "dft", "energy_above_hull_meV_per_atom": 43, "magnetic_order": "none"}, "notes_on_the_results": {"notes": ["At Rh and Se, a coarser mesh of k-points may change the gradient by up to a quarter, or by 0.04 × 10²¹ V/m² where it is small.", "The remaining notes are on the crystal's structure and ground state.", "The crystal lies 43 meV per atom above another structure of this formula, one built by analogy with a form of Zr₆FeSe₂, in space group Pnnm."]}, "run_times": {"this_property": ["r²SCAN single point with electric field gradients (9 atoms, 2,783 k-points): 15 s on 16 vCPUs (AMD EPYC).", "r²SCAN single point with electric field gradients (9 atoms, 1,458 k-points): 53 s on 4 vCPUs (Intel Xeon).", "Together these used 7.5 vCPU-minutes."]}}